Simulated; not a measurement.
{"property": "formation energy and charge levels of a defect in a 2D semiconductor or insulator", "host": "monolayer MoS₂ (2H)", "formula": "MoS2", "defect": "Sc on a site of Mo", "symbol": "Sc_Mo", "series": ["Atoms on a site of Mo, in monolayer MoS₂, with what is put in changing", "Monolayers with Sc on the site of a cation, with the host changing"], "method": "Plane-wave PAW DFT in our DFT code, on a free-standing monolayer that repeats only in its plane, with no symmetry and no vibrations. r²SCAN+rVV10 made 62 rough relaxations in a cell of 48 sites at one k-point, from different sites, remade bonds, random moves and net spins, and from the lowest neutral shapes among 120 relaxations in the learned potential PET-MAD and in another. r²SCAN+rVV10 relaxed the lowest few at each charge in the main cell of 108 sites at Γ, and HSE06, which has no dispersion here, relaxed the lowest few of those, and each charge's shape at the next. r²SCAN+rVV10 also tried HSE06's lowest. rev-vdW-DF2 relaxed only r²SCAN+rVV10's lowest, or failing that HSE06's. Each of these three functionals has its own lattice, which is held. Forces were brought under 0.025 eV/Å. The charges from −2 to +2 were tried. The screened hybrid is a single point on HSE06's structure. It is r²SCAN with a share of exact exchange that follows the sheet's calculated screening, from 6% at short range to 100% at long range. Spin–orbit coupling is only in the values that name it, which are single points with any moment along the normal. Each listed charge's lowest state in the main cell was tested by our DFT code's search for lower electronic states. A charged cell is corrected to a lone defect by our own form of the dielectric-slab correction (after Komsa and others, Phys. Rev. X 4, 031044), with r²SCAN+rVV10's static polarisabilities and the far atoms' potentials.", "lab_check_and_known_error": "This kind missed its lab check for levels, sites and ionisation energies, and passed it for the type of doping. The levels were measured by tunnelling in Mo and W dichalcogenides on substrates, while these sheets are free, and are themselves uncertain by 0.1 to 0.35 eV. With spin–orbit shifts added, HSE06's one-electron levels missed 21 measured depths by 0.30 eV on average (14% of the gap, against a mark of 10%), mostly by being shallower, and ordered 87% of clearly different pairs rightly. Its charge transition levels missed 12 by 0.29 eV (15%), the screened hybrid's by 0.27 (14%), and both ordered only 55% rightly. HSE06 had the measured type of doping in 24 of 26 cases, and the site, shape or spin in 10 of 14, some of them measured on thicker crystals, and two hosts' ionisation energies missed by 3% on average. Before doubtful measurements were set aside those were 25 of 29, 10 of 15 and, for three hosts, 6%. No formation energy was checked against a measurement. In r²SCAN+rVV10, and mostly in Mo and W dichalcogenides, a cell about twice as large moved formation energies and levels by 0.02 eV on average (under 1% of the mean energy or gap), though a shallow carrier's can move by 0.2. In that functional VASP repeated 49 formation energies to 0.02 eV on average (0.7% of their mean size), and 99 levels to under 0.01 eV (0.3% of the gap). In 59 cases from across this kind, a search with three times the starts found an HSE06 state that was over 0.1 eV lower (4% of a typical gap) at 10 of 195 charges, by up to 0.85 eV, though at none in a Mo or W dichalcogenide.", "definitions": "A defect counts as named while its guests stay near their sites and no other atom leaves its own by most of a bond. Other defects of the same atoms, such as swaps, weren't searched in full. Charge transition levels are thermodynamic, between the lowest shapes and spins found at each charge, and include the weakly screened energy of charging a sheet in vacuum. Of the band gaps, only the screened hybrid's and G₀W₀'s have that energy too, so a level just beyond another method's edge (a negative depth) can be inside a free sheet's gap. The screened hybrid's depths can be a few tenths of an eV too large, as its gap is mostly wider than G₀W₀'s and lacks spin–orbit coupling. A substrate or a dielectric would narrow the gap, and make donors and acceptors shallower. A carrier spreads over the cell if its mean weight on the outer half of the atoms is over 60% of that on all. A charge that is only such a carrier isn't counted, and a method that doesn't hold a charge has no value for its levels. A defect that is positive at mid-gap acts as a donor, and one that is negative as an acceptor, while a neutral one may still be a deep trap. There two charges are given where a level lies within 0.1 eV, and a neutral defect's spread carrier counts as given up. The screening length is 2π times the in-plane polarisability. One-electron levels are Kohn–Sham eigenvalues above that method's valence band, aligned by the far atoms with no charge correction. They're among the ten bands on either side of the last filled one, less those that spread over the cell. Without spin or spin–orbit coupling each holds two electrons. HSE06's solid reservoirs have r²SCAN+rVV10's cells, which are scaled to its own minimum unless they hold layers, chains or molecules. In a limit that is rich in one of the host's elements, the monolayer sets the other's, and no further compound is considered. A method in which the monolayer is unstable against its elements has no such limits. Heights count from the bent sheet, and nearest atoms are in Å from the defect's middle, with z along the normal. Moments are Hirshfeld's. A small v is a vacancy.", "notes": ["Sc_Mo(+1) is counted, in r²SCAN+rVV10 and the runs that start from it, with a net spin of 2 μB (but nearer 0 with spin–orbit coupling, where it's free).", "Sc_Mo(+1) has another spin within 0.05 eV in HSE06, so its spin is undecided.", "Sc_Mo(+1) has opposed moments in HSE06, which favours them, so it may be a broken-symmetry stand-in for the true spin state. Its largest moment is 0.3 μB there, and 0.2 in r²SCAN+rVV10.", "Sc_Mo(0) has opposed moments in HSE06, which favours them, so it may be a broken-symmetry stand-in for the true spin state. Its largest moment is 0.4 μB there, and 0.3 in r²SCAN+rVV10.", "Sc_Mo(-1) has opposed moments in HSE06, which favours them, so it may be a broken-symmetry stand-in for the true spin state. Its largest moment is 0.3 μB there, and 0.0 in r²SCAN+rVV10.", "In r²SCAN+rVV10 the level to the charge +2 lies well inside the valence band, and isn't listed.", "The charge -3 wasn't tried, and may be stable too."], "host_values": {"lattice_constants_Å": {"HSE06": [3.15], "r²SCAN+rVV10": [3.172], "rev-vdW-DF2": [3.17]}, "bonds_in_HSE06_Å": {"Mo–S": [2.39]}, "band_gap_eV": {"HSE06": 2.22, "screened hybrid": 2.75, "r²SCAN+rVV10": 1.77, "rev-vdW-DF2": 1.73, "r²SCAN+rVV10 with spin–orbit coupling": 1.73, "G₀W₀ from r²SCAN, on HSE06's structure": 2.49}, "valence_band_from_the_vacuum_eV": {"HSE06": -6.38, "screened hybrid": -6.66, "r²SCAN+rVV10": -6.16, "rev-vdW-DF2": -6.16, "r²SCAN+rVV10 with spin–orbit coupling": -6.12}, "static_screening_length_in_r²SCAN+rVV10_Å": 42.2, "formation_energy_eV_per_formula_unit": {"HSE06": -2.92, "r²SCAN+rVV10": -2.78, "rev-vdW-DF2": -2.68}}, "formation_energy_when_neutral_eV": {"from hcp Sc and bcc Mo": {"HSE06": 0.71, "r²SCAN+rVV10": 0.33, "rev-vdW-DF2": 0.53}, "on the two limits": "They are lower bounds, since a guest's own compounds with the host's elements may form first, which can raise them by several eV.", "Mo-rich, with Sc from hcp Sc": {"HSE06": 0.71, "r²SCAN+rVV10": 0.33, "rev-vdW-DF2": 0.53}, "S-rich, with Sc from hcp Sc": {"HSE06": -2.21, "r²SCAN+rVV10": -2.45, "rev-vdW-DF2": -2.15}}, "charge_with_the_Fermi_level_at_mid_gap": {"HSE06": "0 or -1", "screened hybrid": "0 or -1", "r²SCAN+rVV10": "-1", "rev-vdW-DF2": "-1"}, "charges_stable_within_the_gap": {"HSE06": [0, -1, -2], "screened hybrid": [1, 0, -1, -2]}, "charge_transition_levels": [{"transition": "(+1/0)", "caution": "Some of these results are doubtful; see the notes after them.", "from_the_vacuum_eV": {"HSE06": -6.39, "screened hybrid": -6.38, "r²SCAN+rVV10": -6.32, "rev-vdW-DF2": -6.3, "r²SCAN+rVV10 with spin–orbit coupling": -6.31}, "above_the_valence_band_eV": {"HSE06": -0.02, "screened hybrid": 0.27, "r²SCAN+rVV10": -0.16, "rev-vdW-DF2": -0.14, "r²SCAN+rVV10 with spin–orbit coupling": -0.19}, "below_the_conduction_band_eV": {"HSE06": 2.24, "screened hybrid": 2.48, "r²SCAN+rVV10": 1.93, "rev-vdW-DF2": 1.87, "r²SCAN+rVV10 with spin–orbit coupling": 1.91}, "notes_on_the_results": {"caution": ["At the charge +1, r²SCAN+rVV10 has another shape or spin than HSE06, and rev-vdW-DF2 starts from that."]}}, {"transition": "(0/-1)", "from_the_vacuum_eV": {"HSE06": -5.35, "screened hybrid": -5.36, "r²SCAN+rVV10": -5.39, "rev-vdW-DF2": -5.48, "r²SCAN+rVV10 with spin–orbit coupling": -5.39}, "above_the_valence_band_eV": {"HSE06": 1.03, "screened hybrid": 1.29, "r²SCAN+rVV10": 0.77, "rev-vdW-DF2": 0.68, "r²SCAN+rVV10 with spin–orbit coupling": 0.73}, "below_the_conduction_band_eV": {"HSE06": 1.19, "screened hybrid": 1.46, "r²SCAN+rVV10": 1.0, "rev-vdW-DF2": 1.04, "r²SCAN+rVV10 with spin–orbit coupling": 0.99}}, {"transition": "(-1/-2)", "from_the_vacuum_eV": {"HSE06": -4.31, "screened hybrid": -4.32, "r²SCAN+rVV10": -4.3, "rev-vdW-DF2": -4.32, "r²SCAN+rVV10 with spin–orbit coupling": -4.3}, "above_the_valence_band_eV": {"HSE06": 2.07, "screened hybrid": 2.34, "r²SCAN+rVV10": 1.86, "rev-vdW-DF2": 1.84, "r²SCAN+rVV10 with spin–orbit coupling": 1.83}, "below_the_conduction_band_eV": {"HSE06": 0.15, "screened hybrid": 0.41, "r²SCAN+rVV10": -0.09, "rev-vdW-DF2": -0.11, "r²SCAN+rVV10 with spin–orbit coupling": -0.1}}], "agreement_of_the_methods": "HSE06, r²SCAN+rVV10 and rev-vdW-DF2 agree on the sign of the formation energy from the elements, and span 0.38 eV, or 54% of the largest. HSE06, screened hybrid, r²SCAN+rVV10 and rev-vdW-DF2 agree on its charge at mid-gap, though a level lies close to there. From the vacuum, the 4 functionals' (+1/0) levels span 0.09 eV, or 4% of HSE06's gap. From the vacuum, the 4 functionals' (0/-1) levels span 0.13 eV, or 6% of HSE06's gap. From the vacuum, the 4 functionals' (-1/-2) levels span 0.02 eV, or 1% of HSE06's gap.", "states": [{"charge": 1, "method": "HSE06", "net_spin_μB": 0, "structure": "One Sc lies on a site of Mo, with 6 S at 2.49 (×2) and 2.52 (×4) Å and 6 Mo at 3.22 (×2), 3.25 (×2) and 3.28 (×2) Å.", "largest_moments_μB": ["Mo 0.34", "Mo -0.34", "Mo -0.27", "Mo 0.27"], "Bader_charges_e": ["Sc +1.74"], "one_electron_levels_in_the_gap_eV": {"HSE06": ["0.58: up, empty, 61% on Mo, 32% on S, 7% on Sc", "0.99: up, empty, 55% on Mo, 36% on S, 9% on Sc", "2.10: up, empty, 77% on Mo, 23% on S", "0.58: down, empty, 61% on Mo, 32% on S, 7% on Sc", "0.99: down, empty, 55% on Mo, 36% on S, 9% on Sc", "2.10: down, empty, 77% on Mo, 23% on S"], "r²SCAN+rVV10 with spin–orbit coupling": ["0.00 (×2): filled", "0.21 (×2): empty", "0.53 (×2): empty", "1.64 (×2): empty"]}, "charge_correction_eV": 0.72, "nearest_atoms": ["Sc 0.00 0.00 0.00", "S 1.68 -0.97 1.57", "S 1.68 -0.97 -1.57", "S -0.03 1.98 -1.55", "S -1.73 -0.97 -1.55", "S -0.03 1.98 1.55", "S -1.73 -0.97 1.55", "Mo 1.63 -2.77 0.00", "Mo 3.22 -0.02 0.00", "Mo -1.67 -2.79 0.00", "Mo 1.58 2.84 0.00", "Mo -1.58 2.88 0.00", "Mo -3.28 -0.07 0.00"], "next_states_found": [{"higher_by_eV": {"HSE06": 0.02}, "net_spin_μB": 2, "structure": "One Sc lies on a site of Mo, with 6 S at 2.51 Å and 6 Mo at 3.25 (×4) and 3.26 (×2) Å."}]}, {"charge": 0, "method": "HSE06", "net_spin_μB": 1, "structure": "One Sc lies on a site of Mo, with 6 S at 2.51 Å and 6 Mo at 3.24 Å.", "largest_moments_μB": ["Mo 0.36", "Mo 0.36", "Mo 0.32", "Mo 0.32", "Mo -0.31", "Mo -0.31", "Sc 0.08"], "Bader_charges_e": ["Sc +1.74"], "one_electron_levels_in_the_gap_eV": {"HSE06": ["0.09: up, filled, 68% on Mo, 29% on S", "0.15: up, filled, 63% on Mo, 32% on S, 5% on Sc", "1.05: up, empty, 57% on Mo, 35% on S, 8% on Sc", "2.08: up, empty, 75% on Mo, 24% on S", "0.11: down, filled, 66% on Mo, 30% on S", "0.91: down, empty, 62% on Mo, 30% on S, 8% on Sc", "1.26: down, empty, 55% on Mo, 36% on S, 9% on Sc"], "r²SCAN+rVV10 with spin–orbit coupling": ["0.02: filled", "0.08: filled", "0.14: filled", "0.43: empty", "0.57: empty", "0.73: empty", "1.64: empty"]}, "nearest_atoms": ["Sc 0.00 0.00 0.00", "S -0.01 1.96 1.56", "S -0.01 1.96 -1.56", "S -1.70 -0.98 1.56", "S -1.70 -0.98 -1.56", "S 1.69 -0.98 -1.56", "S 1.69 -0.98 1.56", "Mo -1.60 2.82 0.00", "Mo -3.24 -0.03 0.00", "Mo 1.57 2.83 0.00", "Mo -1.67 -2.77 0.00", "Mo 1.65 -2.79 0.00", "Mo 3.24 -0.04 0.00"], "next_states_found": [{"higher_by_eV": {"HSE06": 0.07}, "net_spin_μB": 3, "structure": "One Sc lies on a site of Mo, with 6 S at 2.50 Å and 6 Mo at 3.24 Å."}]}, {"charge": -1, "method": "HSE06", "net_spin_μB": 0, "structure": "One Sc lies on a site of Mo, with 6 S at 2.50 Å and 6 Mo at 3.21 (×2), 3.23 (×2) and 3.25 (×2) Å.", "largest_moments_μB": ["Mo -0.35", "Mo 0.35", "Mo 0.20", "Mo -0.20", "Mo -0.14", "Mo 0.13"], "Bader_charges_e": ["Sc +1.72"], "one_electron_levels_in_the_gap_eV": {"HSE06": ["0.28: up, filled, 62% on Mo, 33% on S, 5% on Sc", "0.42: up, filled, 62% on Mo, 31% on S, 7% on Sc", "1.24: up, empty, 55% on Mo, 37% on S, 8% on Sc", "0.28: down, filled, 62% on Mo, 33% on S, 5% on Sc", "0.42: down, filled, 62% on Mo, 31% on S, 7% on Sc", "1.24: down, empty, 55% on Mo, 37% on S, 8% on Sc"], "r²SCAN+rVV10 with spin–orbit coupling": ["0.26 (×2): filled", "0.35 (×2): filled", "0.72 (×2): empty"]}, "charge_correction_eV": 0.77, "nearest_atoms": ["Sc 0.00 0.00 0.01", "S -1.71 -0.99 -1.55", "S -0.02 1.95 1.56", "S 1.68 -0.99 1.56", "S 1.68 -0.99 -1.55", "S -0.02 1.95 -1.55", "S -1.71 -0.99 1.56", "Mo 3.21 -0.02 0.00", "Mo 1.59 2.79 0.00", "Mo -1.58 2.81 0.00", "Mo 1.64 -2.78 0.00", "Mo -3.25 -0.05 0.00", "Mo -1.67 -2.79 0.00"], "next_states_found": [{"higher_by_eV": {"HSE06": 0.09}, "net_spin_μB": 2, "structure": "One Sc lies on a site of Mo, with 6 S at 2.49 (×4) and 2.51 (×2) Å and 6 Mo at 3.19 (×2), 3.23 (×2) and 3.26 (×2) Å."}]}, {"charge": -2, "method": "HSE06", "net_spin_μB": 1, "structure": "One Sc lies on a site of Mo, with 6 S at 2.50 Å and 6 Mo at 3.22 Å.", "largest_moments_μB": ["Mo 0.14", "Mo 0.14", "Mo 0.12", "Mo 0.12", "Mo 0.09", "Mo 0.09", "Sc 0.07"], "Bader_charges_e": ["Sc +1.71"], "one_electron_levels_in_the_gap_eV": {"HSE06": ["0.44 (×2): up, filled, 61% on Mo, 34% on S, 6% on Sc", "0.77: up, filled, 53% on Mo, 39% on S, 8% on Sc", "0.69 (×2): down, filled, 60% on Mo, 32% on S, 7% on Sc", "1.38: down, empty, 54% on Mo, 39% on S, 8% on Sc"], "r²SCAN+rVV10 with spin–orbit coupling": ["0.37: filled", "0.45: filled", "0.54: filled", "0.61: filled", "0.74: filled", "1.01: empty"]}, "charge_correction_eV": 3.09, "nearest_atoms": ["Sc 0.00 0.00 0.00", "S 1.68 -0.97 1.57", "S 1.68 -0.97 -1.57", "S -0.01 1.95 1.56", "S -0.01 1.95 -1.56", "S -1.69 -0.97 1.56", "S -1.69 -0.97 -1.56", "Mo 1.63 -2.77 0.00", "Mo 3.21 -0.02 0.00", "Mo 1.58 2.80 0.00", "Mo -1.64 -2.77 0.00", "Mo -1.59 2.81 0.00", "Mo -3.22 -0.03 0.00"]}], "run_times": ["r²SCAN+rVV10 single point in our DFT code (48 atoms): 16 s on 4 vCPUs (AMD EPYC).", "r²SCAN+rVV10 rough relaxations of the search, up to eight in turn, in our DFT code, 16 runs (48 atoms): 50 to 1,195 s each on 4 vCPUs (AMD EPYC, Intel Xeon).", "relaxations with a learned potential, and not DFT (48 atoms): 7 s on one shared H100.", "relaxations with the learned potential PET-MAD, and not DFT (48 atoms): 51 s on 16 vCPUs (Intel Xeon).", "r²SCAN+rVV10 single point in our DFT code, 6 runs (108 atoms): 24 to 106 s each on 16 vCPUs (AMD EPYC, Intel Xeon).", "r²SCAN+rVV10 relaxation in our DFT code, 8 runs (108 atoms): 56 to 144 s each on 16 vCPUs (AMD EPYC, Intel Xeon).", "HSE06 single point in our DFT code (108 atoms): 13 s on one H200.", "HSE06 relaxation in our DFT code, 10 runs (108 atoms): 12 to 26 s each on one H200.", "HSE06 search for a lower electronic state in our DFT code, 4 runs (108 atoms): 33 to 41 s each on one H200.", "r²SCAN+rVV10 search for a lower electronic state in our DFT code, 5 runs (108 atoms): 210 to 2,109 s each on 16 vCPUs (AMD EPYC).", "screened hybrid single point in our DFT code (108 atoms): 22 s on one H200.", "screened hybrid single point with a search for a lower electronic state in our DFT code, 4 runs (108 atoms): 68 to 88 s each on one H200.", "rev-vdW-DF2 single point in our DFT code (108 atoms): 21 s on 16 vCPUs (AMD EPYC).", "rev-vdW-DF2 relaxation with a search for a lower electronic state in our DFT code, 4 runs (108 atoms): 52 to 216 s each on 16 vCPUs (AMD EPYC).", "r²SCAN+rVV10 spin–orbit single point in our DFT code (108 atoms): 10 s on one H200.", "r²SCAN+rVV10 spin–orbit single point with a search for a lower electronic state in our DFT code, 4 runs (108 atoms): 18 to 99 s each on one H200."]}